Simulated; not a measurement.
{"reaction": "WF3 → WF2 + F", "what": "Loss of F from tungsten trifluoride as a radical, in the gas", "about": "Each species is calculated as one uncharged molecule in vacuum, in its lowest form found, whatever its form in a real solid, liquid or vapour. Molecules are chosen to fill series, and some have never been made.", "series": ["Loss of F from MF3 as a radical, in the gas", "Loss of X from WX3 as a radical, in the gas", "Loss of F from WFₙ as a radical, in the gas"], "method": {"program": "The DFT code, in Gaussian basis sets, with all electrons and scalar relativity (X2C).", "structures": "Shapes, conformers and spins were searched with the learned potential OrbMol-v2. The lowest few of each spin were then relaxed in PBE0-D3(BJ), which also gave the harmonic vibrations. That used x2c-TZVPPall on C and H, and the energies' basis on other atoms.", "energies": "Single points on those structures, each with a search for lower electronic states, in x2c-TZVPPall (quadruple zeta from K on) with added diffuse functions, and with no counterpoise correction. Open shells are unrestricted, and so is a singlet where that lowers it. Each species has the spin that is lowest in ωB97M-V, which is the main method. ωB97M(2) is a double hybrid. Its second-order term can fail badly for a partly filled d shell, above all in the first row.", "CCSD(T)": "On restricted Hartree–Fock orbitals, in x2c-TZVPPall, plus MP2's change on going to x2c-QZVPPall with added diffuse functions. Hf to Hg instead have cc-pwCVTZ-PP and cc-pwCVQZ-PP, with core potentials. The valence is correlated, with any shells just under it, and the rest is frozen. It isn't extrapolated to a complete basis.", "thermal_terms": "An ideal gas at 1 bar, of rigid rotors with PBE0-D3(BJ)'s unscaled harmonic vibrations. The entropy of modes under about 100 cm⁻¹ is damped by Grimme's formula. Only one conformer counts, so entropies and free energies of floppy molecules are rough. All the methods share these terms, and the spin–orbit shift.", "charges_and_bond_orders": "Intrinsic charges and spin populations come from the DFT code's own form of intrinsic atomic orbitals, and bond orders are Wiberg–Mayer indices in similar orbitals.", "spin_orbit_coupling": "Its shift is that of self-consistent two-component PBE0, in a triple-zeta basis with spin–orbit core potentials on heavy atoms. A light degenerate radical has its first-order lowering instead, and a free F, Cl or Br atom has its hydride's shift plus that lowering (an atom's from the DFT code's built-in PBE atom)."}, "check_against_measurements": "On 30 measured transition metals' bond enthalpies (nearly all to F, Cl or methyl, and none of them to Zr or Hf), ωB97M-V is off by a mean of 18 kJ/mol (4.8%), and passes the marks that were set beforehand. Its changes between like molecules are 23% off, and 47 of the 49 clear ones have the right sign. The other methods' mean errors are PBE0-D3(BJ) 3.7%, r²SCAN-D4 6.2%, ωB97M(2) 5.3%, CCSD(T) 3.8% on 25. CCSD(T)'s leaves out 1 case with a free Cu atom or opposed spins, withheld by a rule made after this check showed that such values can be far off.", "check_of_the_search": "Of 139 random reactions that were searched again, with 2.5 times the effort and other random starts, 0 of 263 species and 2 of 32 saddles came out over 4 kJ/mol lower. The largest fall in a barrier was 41 kJ/mol (13%). The reaction enthalpies moved by a mean of 0.1 kJ/mol (0.04%). That leaves out 1 whose repeat hadn't ended.", "doubts": ["Some of these results are doubtful; see the notes after them."], "products_less_reactants": {"enthalpy_at_298_K_kJ_per_mol": {"ωB97M-V": 514.7, "PBE0-D3(BJ)": 544.1, "r²SCAN-D4": 574.6, "ωB97M(2)": 516.9, "CCSD(T)": 519.7}, "agreement": "The 5 values agree on its sign. They span 60 kJ/mol, or 12% of ωB97M-V's.", "its_parts_kJ_per_mol": {"ωB97M-V electronic energy": 524.7, "spin–orbit shift": -8.4, "PBE0-D3(BJ) zero-point energy": -5.7, "heating to 298 K": 4.2}, "PBE0-D3(BJ)_entropy_at_298_K_J_per_mol_K": 111, "ωB97M-V_Gibbs_energy_at_1_bar_kJ_per_mol": {"298 K": 482, "500 K": 460, "700 K": 439}, "D3(BJ)_dispersion's_part_of_PBE0's_value_kJ_per_mol": 1.7}, "the_broken_bond_in_PBE0-D3(BJ)": {"ligand": "F", "distances_Å": {"W–F": 1.859}, "bond_order": 0.81, "relaxed_force_constant_N_per_m": 470, "ligand's_intrinsic_charge_e": -0.5, "ligand's_Bader_charge_e": -0.67, "electronic_energy_to_part_the_unrelaxed_fragments_kJ_per_mol": 614, "their_relaxation_afterwards_kJ_per_mol": {"the rest": -61, "the ligand": 0}}, "ceilings_on_the_rate": {"method": "A rough ceiling, as no path was searched: the equilibrium constant, times the rate at which the two products would rejoin if every collision of hard spheres 5 Å across did so, and at most kT/h. A barrier to rejoining, a change of spin or the need to line up makes the real rate lower, perhaps by powers of ten. It's the forward rate alone, in the high-pressure limit, so a small molecule at a reactor's pressure can be far slower, and a surface far faster. The rates aren't checked against measurements, and an error of 10 kJ/mol changes one 8-fold at 300 °C. The methods share their entropies, whose error can be tenfold too, and isn't in the spread.", "200 °C": {"log10_of_the_rate_per_s": {"ωB97M-V": -41.2, "PBE0-D3(BJ)": -44.4, "r²SCAN-D4": -47.8, "ωB97M(2)": -41.4, "CCSD(T)": -41.7}, "spread_across_methods_in_powers_of_ten": 6.6, "in_ωB97M-V": {"set_by": "the products' parting", "ΔH_kJ_per_mol": 516, "log10_of_the_prefactor_of_exp(−ΔH/RT)_per_s": 15.8}}, "300 °C": {"log10_of_the_rate_per_s": {"ωB97M-V": -31.3, "PBE0-D3(BJ)": -34.0, "r²SCAN-D4": -36.8, "ωB97M(2)": -31.5, "CCSD(T)": -31.8}, "spread_across_methods_in_powers_of_ten": 5.5, "in_ωB97M-V": {"set_by": "the products' parting", "ΔH_kJ_per_mol": 516, "log10_of_the_prefactor_of_exp(−ΔH/RT)_per_s": 15.7}}, "400 °C": {"log10_of_the_rate_per_s": {"ωB97M-V": -24.4, "PBE0-D3(BJ)": -26.7, "r²SCAN-D4": -29.0, "ωB97M(2)": -24.6, "CCSD(T)": -24.8}, "spread_across_methods_in_powers_of_ten": 4.6, "in_ωB97M-V": {"set_by": "the products' parting", "ΔH_kJ_per_mol": 517, "log10_of_the_prefactor_of_exp(−ΔH/RT)_per_s": 15.7}}}, "species": [{"species": "WF3", "name": "tungsten trifluoride", "formula": "F3W", "spin": "quartet", "⟨S²⟩_in_ωB97M-V": 3.755, "spins_tried": ["doublet", "quartet"], "electronic_energies_of_other_low_spins_over_this_one_kJ_per_mol": {"broken-symmetry doublet (a mixture of spins, with ⟨S²⟩ = 0.93 in ωB97M-V)": {"ωB97M-V": 16.1, "PBE0-D3(BJ)": 32.2, "r²SCAN-D4": 18.5, "ωB97M(2)": 17.0}}, "starts_relaxed": {"by the learned potential": 34, "by DFT, until clearly higher": 10}, "in_PBE0-D3(BJ)": {"bonds_to_the_centre": [{"ligand": "F", "count": 3, "distances_Å": {"W–F": 1.859}, "bond_order": 0.81, "relaxed_force_constant_N_per_m": 470, "ligand's_intrinsic_charge_e": -0.5}], "angles_degrees": {"F–W–F": [120]}, "centre's_charge_e": {"intrinsic": 1.49, "Bader": 2.0}, "centre's_intrinsic_spin_population": 2.86, "dipole_moment_D": 0.0, "highest_filled_level_eV": -6.55, "orbital_gap_eV": 3.79, "zero_point_energy_kJ_per_mol": 15.3, "entropy_at_298_K_J_per_mol_K": 318, "strongest_harmonic_infrared_bands_[cm⁻¹,km/mol]": [[150, 6], [162, 7], [692, 321]], "atoms_Å": "W 0.000 0.000 0.000; F 0.896 -1.088 -1.212; F 0.012 1.845 -0.222; F -0.908 -0.758 1.434"}}, {"species": "WF2", "name": "tungsten difluoride", "formula": "F2W", "spin": "triplet", "⟨S²⟩_in_ωB97M-V": 2.01, "spins_tried": ["singlet", "triplet", "quintet"], "electronic_energies_of_other_low_spins_over_this_one_kJ_per_mol": {"quintet": {"ωB97M-V": 43.4, "PBE0-D3(BJ)": 2.1, "r²SCAN-D4": -11.5, "ωB97M(2)": 38.1}, "broken-symmetry singlet (a mixture of spins, with ⟨S²⟩ = 1.00 in ωB97M-V)": {"ωB97M-V": 34.8, "PBE0-D3(BJ)": 23.1, "r²SCAN-D4": -13.2, "ωB97M(2)": 36.4}}, "starts_relaxed": {"by the learned potential": 30, "by DFT, until clearly higher": 9}, "in_PBE0-D3(BJ)": {"bonds_to_the_centre": [{"ligand": "F", "count": 2, "distances_Å": {"W–F": 1.815}, "bond_order": 0.93, "relaxed_force_constant_N_per_m": 552, "ligand's_intrinsic_charge_e": -0.43}], "angles_degrees": {"F–W–F": [180]}, "centre's_charge_e": {"intrinsic": 0.85, "Bader": 1.33}, "centre's_intrinsic_spin_population": 2.06, "dipole_moment_D": 0.0, "highest_filled_level_eV": -6.04, "orbital_gap_eV": 2.95, "zero_point_energy_kJ_per_mol": 9.6, "entropy_at_298_K_J_per_mol_K": 271, "strongest_harmonic_infrared_bands_[cm⁻¹,km/mol]": [[729, 189]], "atoms_Å": "W 0.000 0.000 0.000; F -1.524 0.380 0.908; F 1.525 -0.383 -0.906"}}, {"species": "F", "name": "fluorine atom", "formula": "F", "smiles": "[F]", "spin": "doublet", "⟨S²⟩_in_ωB97M-V": 0.752}], "notes_on_the_results": {"doubts": ["WF2 has a degenerate ground state, whose spin–orbit lowering (about 15 kJ/mol to first order) is treated only roughly, and may be missed in part or wholly. Every method shares that error.", "The methods disagree on the spin of WF2: the quintet is lower in r²SCAN-D4. Every value is for the triplet.", "The methods disagree on the spin of WF2: the broken-symmetry singlet (a mixture of spins, with ⟨S²⟩ = 1.00 in ωB97M-V) is lower in r²SCAN-D4. Every value is for the triplet."]}, "run_times": ["search over shapes, conformers and spins, with the learned potential OrbMol-v2, 2 runs (3 to 4 atoms): 18 to 20 s each on 4 vCPUs (AMD EPYC).", "PBE0-D3(BJ) relaxations and vibrations, in the DFT code, 3 runs (1 to 4 atoms): 4 to 1,281 s each on 4 vCPUs (AMD EPYC).", "single points in four functionals, with PBE0's charges and bond orders, in the DFT code, 6 runs (1 to 4 atoms): 3 to 150 s each on 4 vCPUs (AMD EPYC).", "PBE0 single points without and with spin–orbit coupling, in the DFT code, 3 runs (2 to 4 atoms): 3 to 20 s each on 4 vCPUs (AMD EPYC).", "CCSD(T) in a triple-zeta basis, and MP2 in a quadruple-zeta one, in the DFT code, 2 runs (3 to 4 atoms): 29 to 89 s each on 8 vCPUs (AMD EPYC).", "CCSD(T) in a triple-zeta basis, and MP2 in a quadruple-zeta one, in the DFT code (1 atoms): 4 s on 4 vCPUs (AMD EPYC).", "PBE0-D3(BJ) single points of the two unrelaxed fragments, in the DFT code (3 atoms): 8 s on 4 vCPUs (AMD EPYC)."]}